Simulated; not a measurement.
{"formula": "TaCrP", "space_group": "P-62m", "property": "Bader charges", "method": {"name": "r²SCAN, with Bader's analysis of the density", "program": "our DFT code", "known_error": "In our tests on over 100 crystals, our DFT code's and VASP's mean charges of an element differed by 0.01 e in the median, and by about 0.3 e at most, in perchlorates, where our DFT code's match a calculation with all the electrons."}, "notes": ["Sites are numbered by element in the order of the structure's list, and are given only where an element's atoms differ by 0.05 e or more.", "A Bader charge is not an oxidation state: in a salt it's usually smaller, and in an alloy it also counts how the atoms share the space.", "Our own script averages the atoms' charges, and gives any maximum of the density on a bond between two like atoms of a non-metal or metalloid to those atoms.", "Electrons between the atoms, as in an electride, count as an atom's unless the density has a maximum there.", "The values leave out spin–orbit coupling.", "The remaining notes are on the crystal's structure and ground state.", "r²SCAN puts the magnetic metals Cr, Fe and Co too low in energy beside many of their compounds, so one that has been made can seem unstable, most of all where that element is among its competing phases.", "r²SCAN can give a metal moments that are too large, or that the real one lacks, and can choose the wrong order."], "caution": "The crystal's structure or ground state is in some doubt; see the notes after the results.", "values": {"mean_charges_e": {"Ta": 1.18, "Cr": 0.5, "P": -1.68}, "charges_of_unlike_sites_e": {"P1": -1.55, "P2": -1.74}, "mean_basin_volumes_Å3": {"Ta": 13.6, "Cr": 10.4, "P": 16.3}}, "structure": {"cell": {"a": 6.333, "c": 3.474}, "sites": [["Ta", "3f", 0.4107, 0, 0], ["Cr", "3g", 0.7535, 0, 0.5], ["P", "1a", 0, 0, 0], ["P", "2d", "1/3", "2/3", 0.5]], "relaxed_in": "r²SCAN", "starting_structure": "a calculated one from the Open Quantum Materials Database"}, "ground_state": {"method": "r²SCAN", "program": "our DFT code", "energy_above_hull_meV_per_atom": 24, "magnetic_order": "antiferromagnetic"}, "notes_on_the_results": {"notes": ["The remaining notes are on the crystal's structure and ground state.", "The crystal lies 24 meV per atom above another structure of this formula, one from the Materials Project in space group Pnma.", "In its magnetic order, a distortion strains the crystal by up to 0.2% and shifts atoms by up to 0.02 Å, which is averaged out in the structure that is given."]}, "run_times": {"this_property": ["Our DFT code, r²SCAN single point with Bader charges (18 atoms, 336 k-points, spin-polarised): 1.7 min on 16 vCPUs (AMD EPYC)."]}}